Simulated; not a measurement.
{"formula": "La6ZrO12", "space_group": "R-3", "property": "relaxed structure and formation energy", "method": {"name": "r²SCAN", "program": "dft", "known_error": "On oxides and halides in our tests, it missed measured formation enthalpies by 0.07 eV per atom and volumes by 1% on average. Its competing phases and elements may have used one too. Put on one zero, their energies agreed within 0.13 meV per atom in nine of ten, but about one magnetic run in fifty ended in another state."}, "notes": ["A learned potential took the relaxation's first steps, and DFT finished it. No distortion of lower symmetry was looked for, except any that an order of spins or orbitals brings, so the crystal may be unstable against one.", "The hull is built from a list of measured and predicted phases of these elements, in the same method. Most of those were relaxed by a learned potential and then loosely by DFT, which in a few left the potential's cell as it was.", "In our tests the cohesive energies of 22 transition metals missed by 0.4 eV per atom on average, and a compound carries its elements' errors in proportion.", "The states at the Fermi level are averaged over about 0.1 eV.", "A label such as O1 counts that element's sites, in the structure's order.", "The formation energy is relative to double hcp La, ω-Zr (lower in r²SCAN than its usual form) and O₂ molecules.", "Our list of phases has no other structure of this formula, so none was compared.", "Without a U, r²SCAN can turn an insulating oxide or halide with moments into a metal.", "r²SCAN can give a metal moments that are too large, or that the real one lacks, and can choose the wrong order."], "values": {"formation_energy_eV_per_atom": -3.454, "energy_above_hull_meV_per_atom": 92, "cohesive_energy_eV_per_atom": 6.79, "band_gap_eV": 0.0, "states_at_fermi_level_per_eV_per_atom": 0.39, "unenhanced_sommerfeld_coefficient_mJ_per_K2_per_mol_of_atoms": 0.92, "density_g_per_cm3": 5.96, "volume_Å3_per_atom": 16.36, "magnetic_order": "ferromagnetic", "kind_of_order_is_decided_in_this_method": true, "net_moment_μB_per_formula_unit": 2.0, "dimensions_of_bonding": 3, "is_polar": false, "nearest_neighbours_Å": {"Zr–O": 2.14, "La–O": 2.38}, "neighbours": {"La": "7 O at 2.38 to 2.59 Å", "Zr": "6 O at 2.14 Å [ZrO₆ octahedron, angles 82 to 98°]", "O1": "4 La at 2.38 to 2.54 Å", "O2": "1 Zr at 2.14 Å and 3 La (1 at 2.43, 1 at 2.48 and 1 at 2.59 Å)"}, "shortest_distances_of_other_pairs_Å": {"La–Zr": 3.72, "La–La": 3.73}, "lowest_mixture_of_other_formulas": [{"formula": "La2O3", "space_group": "P-3m1", "share_of_atoms": 0.395, "formation_energy_eV_per_atom": -3.683, "structure_is_from": "the Materials Project"}, {"formula": "La2O2(O2)", "space_group": "C2/m", "share_of_atoms": 0.316, "formation_energy_eV_per_atom": -3.141, "structure_is_by_analogy": true}, {"formula": "La2Zr2O7", "space_group": "Fd-3m", "share_of_atoms": 0.289, "formation_energy_eV_per_atom": -3.801, "structure_is_from": "the Materials Project"}], "energy_above_that_mixture_meV_per_atom": 92}, "structure": {"cell": {"a": 10.429, "c": 9.902}, "sites": [["La", "18f", 0.0572, 0.2635, 0.6571], ["Zr", "3a", 0, 0, 0], ["O", "18f", 0.0432, 0.2278, 0.4023], ["O", "18f", 0.0408, 0.1953, 0.8943]], "relaxed_in": "r²SCAN", "before_relaxation": {"source": "a calculated one from the Alexandria database", "space_group": "R-3", "cell": {"a": 10.469, "c": 9.941}, "sites": [["La", "18f", 0.0533, 0.261, 0.6548], ["Zr", "3a", 0, 0, 0], ["O", "18f", 0.0392, 0.2264, 0.4031], ["O", "18f", 0.0401, 0.1957, 0.8935]]}}, "notes_on_the_results": {"notes": ["Its Fermi level lies about 0.2 eV below a gap of about 4.4 eV, with 2 holes between them for every 19 atoms."]}, "run_times": {"relaxation_and_ground_state": ["The learned potential PET-MAD, first guess at the structure, which DFT may not use (19 atoms): 11 s on 4 vCPUs (Intel Xeon).", "r²SCAN single point, 8 runs: from 9 s (19 atoms, 100 k-points, light settings) to 2.9 min (38 atoms, 64 k-points, spin-polarised, light settings) on 4 vCPUs, summing to 5.7 min.", "r²SCAN single point, 3 runs (spin-polarised): from 3 s (19 atoms, 7×7×7 k-mesh) to 4 s (19 atoms, 100 k-points, light settings) on one H100 GPU, summing to 10 s.", "r²SCAN single point (19 atoms, 324 k-points, spin-polarised): 25 s on 16 vCPUs (Intel Xeon).", "r²SCAN relaxation (19 atoms, 144 k-points, spin-polarised, 6 steps): 4 s on one H100 GPU.", "r²SCAN relaxation (38 atoms, 81 k-points, spin-polarised, 6 steps): 29 s on 16 vCPUs (Intel Xeon).", "r²SCAN single point (19 atoms, 100 k-points, spin-polarised, light settings): 2.0 min on 16 vCPUs (Intel Xeon).", "r²SCAN single point with band energies (19 atoms, 324 k-points, bands at 138 k-points, spin-polarised): 39 s on 16 vCPUs (Intel Xeon).", "r²SCAN single point with band energies (19 atoms, 324 k-points, bands at 25 k-points, spin-polarised): 48 s on 4 vCPUs (AMD EPYC 9R45).", "Together these used 84 vCPU-minutes and 15 s of an H100."]}}